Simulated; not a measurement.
{"formula": "Mg0.625Zn0.375Se", "space_group": "P6_3mc", "property": "random alloy", "of": {"alloy": "Mg1-xZnxSe", "x": 0.375}, "method": {"name": "r²SCAN+rVV10 on a special quasirandom cell of 96 atoms, at 0 K and without the entropy of mixing; the gap is HSE06's without spin–orbit coupling, self-consistent on one k-point, plus what a dense mesh adds in the end members, and with degenerate band edges averaged", "program": "The DFT code, and icet 4.0 for the arrangement", "known_error": "In our tests on 14 alloys of tetrahedral semiconductors, the gap (with spin–orbit coupling, where that was calculated) was on average 0.2 eV narrower than the measured one (mostly at low temperature); outside the nitrides the bowing was on average 0.1 eV off, and usually too small; and six alloys' interaction parameters lay on average 0.03 eV from those fitted to phase diagrams, usually above."}, "notes": ["The gap with spin–orbit coupling is HSE06's, less the 0.11 eV that the coupling takes from the end members' gaps in r²SCAN+rVV10, in proportion.", "The distances are means over each shared site's 4 nearest atoms.", "The formation energy is relative to hcp Zn, hcp Mg and trigonal Se.", "Our list of phases has no other structure of this formula, so none was compared."], "values": {"band_gap_eV": 3.17, "band_gap_with_spin_orbit_eV": 3.06, "gap_type": "direct", "valence_top_at": "Γ", "conduction_bottom_at": "Γ", "bowing_at_this_x_eV": 0.3, "end_members_gaps_in_this_structure_eV": {"MgSe": 3.68, "ZnSe": 2.52}, "mixing_energy_meV_per_atom": 13.0, "interaction_parameter_eV_per_shared_site": 0.111, "formation_energy_eV_per_atom": -1.205, "density_g_per_cm3": 3.99, "volume_Å3_per_atom": 24.67, "volume_above_vegards_law_percent": 0.0, "mean_nearest_neighbour_distances_Å": {"Mg–Se": 2.56, "Zn–Se": 2.46}}, "structure": {"cell": {"a": 4.122, "c": 6.708}, "sites": [[{"Mg": 0.625, "Zn": 0.375}, "2b", "1/3", "2/3", 0], ["Se", "2b", "1/3", "2/3", 0.3765]], "relaxed_in": "r²SCAN+rVV10", "starting_structure": "one between the relaxed MgSe and ZnSe, both begun in the structure of MgSe, which is a calculated one from the Materials Project"}, "ground_state": {"method": "r²SCAN+rVV10", "program": "dft", "energy_above_hull_meV_per_atom": 26}, "notes_on_the_results": {"notes": ["Among measured and predicted phases the hull is of MgSe (Fm-3m) and ZnSe (F-43m), and lies 13 meV per atom below the end members in this structure, from which the mixing energy is taken.", "The structure is the supercell's average, in MgSe's symmetry, and the atoms lie up to 0.15 Å from its sites. A learned potential took the relaxation's first steps, and DFT finished it."]}, "run_times": {"this_property": ["r²SCAN+rVV10 single point, 6 runs (4 atoms): from 5 s (144 k-points, spin-polarised) to 19 s (486 k-points) on 4 vCPUs, summing to 54 s.", "r²SCAN+rVV10 relaxation, 2 runs (4 atoms, 144 k-points, 4 steps): 5 to 7 s each on 4 vCPUs (AMD EPYC).", "r²SCAN+rVV10 relaxation (96 atoms, 2×2×2 k-mesh, 3 steps): 2.0 min on 16 vCPUs (AMD EPYC).", "r²SCAN+rVV10 single point with band energies, 6 runs (4 atoms): from 5 s (144 k-points, bands at 3 k-points) to 9 s (144 k-points, bands at 88 k-points) on 4 vCPUs, summing to 40 s.", "r²SCAN+rVV10 single point with band energies (96 atoms, 1 k-point, bands at 1 k-point): 30 s on 16 vCPUs (AMD EPYC).", "The learned potential PET-MAD, first guess at the structure, which DFT may not use (4 atoms): 16 s on 4 vCPUs (AMD EPYC).", "The learned potential PET-MAD, relaxations of the shaken end members, with the choice of their supercell (96 atoms): 31 s on 4 vCPUs (Intel Xeon).", "HSE06 single point with band energies, 4 runs (4 atoms, bands at 2 k-points): from 12 s (24 k-points) to 16 s (144 k-points) on 16 vCPUs (AMD EPYC), summing to 54 s.", "icet and the learned potential PET-MAD, search for a special quasirandom structure, and its relaxation to start DFT from (96 atoms): 46 s on 4 vCPUs (Intel Xeon).", "r²SCAN+rVV10+SOC single point with band energies, 2 runs (4 atoms, 24 k-points, bands at 2 k-points): 10 to 11 s each on 4 vCPUs (AMD EPYC).", "HSE06 single point with unfolded bands (96 atoms, 1 k-point, bands at 1 k-point): 14 min on 32 vCPUs (AMD EPYC).", "Together these used 8.8 vCPU-hours.", "Its runs, timed or not, include those on its pure end members."]}}